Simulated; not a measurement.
{"formula": "Sr9Co2Mn5O21", "space_group": "C2/c", "property": "relaxed structure and formation energy", "method": {"name": "r²SCAN+U (U = 2.3 eV on Co and 1.7 eV on Mn)", "program": "dft", "known_error": "On oxides and halides with a U in our tests, it missed measured formation enthalpies by 0.03 eV per atom and volumes by 1% on average. Its competing phases and elements may have used any of our builds. Put on one zero, their energies agreed within 0.13 meV per atom in nine of ten, but about one magnetic run in fifty ended in another state."}, "notes": ["The hull is built from a list of measured and predicted phases of these elements, in the same method. Most of those were relaxed by a learned potential and then loosely by DFT, which in a few left the potential's cell as it was.", "The energies of the metals with a U, and of O₂, F₂ and Cl₂, each have a shift that is fitted to measured formation enthalpies.", "A label such as Sr1 counts that element's sites, in the structure's order.", "The formation energy is relative to fcc Sr (ferromagnetic in r²SCAN, unlike the real metal; the moments lower that metal by about 8 meV per Sr atom), Co's fitted energy, Mn's fitted energy and O₂'s fitted energy.", "Its gap is called direct or indirect in the zone of the magnetic cell, which is twice as large as the crystal's primitive cell and folds its bands.", "In our tests on oxides, the gap in r²SCAN with a U missed measured ones by 0.5 eV on average, and was about as often too wide as too narrow.", "r²SCAN+U can choose the wrong magnetic order, or give one to a crystal that really has none.", "With a U, an order of the d orbitals can distort a crystal far more than it really does."], "caution": "Some of these results are doubtful; see the notes after them.", "structure": {"cell": {"a": 16.623, "b": 9.592, "c": 13.204, "beta": 114.78}, "sites": [["Sr", "4e", 0, 0.574, 0.25], ["Sr", "8f", 0.0659, 0.0719, 0.9147], ["Sr", "8f", 0.1105, 0.3936, 0.0846], ["Sr", "8f", 0.1615, 0.0874, 0.2497], ["Sr", "8f", 0.2091, 0.428, 0.4139], ["Co", "8f", 0.1102, 0.2484, 0.5729], ["Mn", "4c", 0.25, 0.25, 0], ["Mn", "8f", 0.035, 0.2492, 0.3566], ["Mn", "8f", 0.1799, 0.2515, 0.7903], ["O", "4e", 0, 0.0975, 0.25], ["O", "8f", 0.0142, 0.165, 0.0546], ["O", "8f", 0.0621, 0.4096, 0.4465], ["O", "8f", 0.0758, 0.3248, 0.2503], ["O", "8f", 0.0785, 0.1601, 0.7026], ["O", "8f", 0.1355, 0.3143, 0.9024], ["O", "8f", 0.1413, 0.4071, 0.705], ["O", "8f", 0.1471, 0.1729, 0.4467], ["O", "8f", 0.2097, 0.1585, 0.0977], ["O", "8f", 0.2263, 0.0957, 0.9016], ["O", "8f", 0.233, 0.1899, 0.7023]], "relaxed_in": "r²SCAN+U (U = 2.3 eV on Co and 1.7 eV on Mn)", "before_relaxation": {"source": "a calculated one from the Materials Project", "space_group": "R-3c", "cell": {"a": 9.706, "c": 36.533}, "sites": [["Sr", "18e", 0.3303, 0, 0.25], ["Sr", "36f", 0.0022, 0.3556, 0.3613], ["Co", "12c", 0, 0, 0.1421], ["Mn", "6b", 0, 0, 0], ["Mn", "12c", 0, 0, 0.0707], ["Mn", "12c", 0, 0, 0.2144], ["O", "18e", 0.8465, 0, 0.25], ["O", "36f", 0.0022, 0.1562, 0.533], ["O", "36f", 0.0107, 0.1663, 0.3156], ["O", "36f", 0.0143, 0.1632, 0.0998]]}}, "values": {"formation_energy_eV_per_atom": -2.565, "energy_above_hull_meV_per_atom": 2, "band_gap_eV": 2.51, "gap_is_direct": true, "least_direct_gap_eV": 2.51, "density_g_per_cm3": 5.27, "volume_Å3_per_atom": 12.91, "magnetic_order": "antiferromagnetic", "kind_of_order_is_decided_in_this_method": false, "net_moment_μB_per_formula_unit": 0.0, "dimensions_of_bonding": 3, "is_polar": false, "nearest_neighbours_Å": {"Mn–O": 1.82, "Co–O": 2.12, "Sr–O": 2.4}, "neighbours": {"Sr1 and Sr4": "10 O at 2.54 to 3.08 Å", "Sr2, Sr3 and Sr5": "9 O at 2.40 to 3.03 Å", "Co": "6 O at 2.12 to 2.21 Å [CoO₆ trigonal prism]", "Mn1, Mn2 and Mn3": "6 O at 1.82 to 2.01 Å [MnO₆ octahedron, uneven bonds, angles 80 to 95°]", "O1, O4, O6, O9 and O10": "2 Mn at 1.90 to 2.01 Å (80 to 83° apart) and 4 Sr at 2.54 to 2.76 Å", "O2, O3, O7 and O8": "1 Mn at 1.82 to 1.89 Å, 1 Co at 2.13 to 2.21 Å and 4 Sr at 2.40 to 3.08 Å", "O5 and O11": "1 Mn at 1.82 to 1.83 Å, 1 Co at 2.12 to 2.17 Å and 4 Sr (2 at 2.40 to 2.68 and 2 at 3.02 to 3.08 Å)"}, "shortest_distances_of_other_pairs_Å": {"Mn–Mn": 2.51, "Co–Mn": 2.59, "Sr–Mn": 3.15, "Sr–Co": 3.39, "Sr–Sr": 3.52}, "lowest_mixture_of_other_formulas": [{"formula": "Sr4CoMn2O9", "space_group": "C2", "share_of_atoms": 0.865, "formation_energy_eV_per_atom": -2.57, "structure_is_from": "the Materials Project"}, {"formula": "SrMnO3", "space_group": "C222_1", "share_of_atoms": 0.135, "formation_energy_eV_per_atom": -2.551, "structure_is_from": "the Materials Project"}], "energy_above_that_mixture_meV_per_atom": 2}, "notes_on_the_results": {"notes": ["DFT reaches this structure both by itself and after a learned potential has taken the relaxation's first steps. No distortion of lower symmetry was looked for, except any that an order of spins or orbitals brings, so the crystal may be unstable against one.", "The crystal's relaxation began in space group R-3c with 74 atoms in the primitive cell, and didn't keep that symmetry.", "Through their 10 O, Sr1 and Sr4 each share faces with 6 Sr and 4 Mn, edges with 2 Sr and 2 Co, and corners with 6 Sr, 2 Co and 2 Mn. Through their 9 O, Sr2, Sr3 and Sr5 each share faces with 6 Sr and 3 Mn, edges with 2 Sr and 2 Co, and corners with 4 Sr, 1 Co and 4 Mn. Through its 6 O, Co shares faces with 2 Mn, edges with 9 Sr, and corners with 6 Sr. Through its 6 O, Mn1 shares faces with 6 Sr and 2 Mn, and corners with 6 Sr. Through their 6 O, Mn2 and Mn3 each share faces with 6 Sr, 1 Co and 1 Mn, and corners with 6 Sr.", "No other structure of this formula was found to lie lower.", "The magnetic order is undecided, since the lowest states are too close to rank with confidence.", "Occupations of the d shells' natural orbitals, out of 1 for each spin, with U = 2.3 eV on Co and 1.7 eV on Mn: Co, majority 1.00 × 4, 0.99 and minority 0.99, 0.97, 0.14, 0.13, 0.06; Mn1, majority 0.99 × 3, 0.49, 0.48 and minority 0.34 × 2, 0.15, 0.14 × 2; Mn3, majority 0.99 × 3, 0.49, 0.48 and minority 0.33 × 2, 0.15 × 3; Mn2, majority 0.99 × 3, 0.48 × 2 and minority 0.34 × 2, 0.15, 0.14, 0.13.", "The electrons with a U may settle in several states, and this is the lowest that a search found in this cell. The orbitals with a U have less symmetry than the starting structure, and the atoms were free to follow."]}, "run_times": {"relaxation_and_ground_state": ["The learned potential PET-OMat, first guess at the structure, which DFT may not use (74 atoms): 21 s on 4 vCPUs (AMD EPYC).", "r²SCAN+U single point, 7 runs (74 atoms, 16 k-points, spin-polarised): 99 s to 4.8 min each on 16 vCPUs (AMD EPYC), summing to 24 min.", "r²SCAN+U search for the lowest filling of the orbitals, 5 runs (spin-polarised, light settings): from 10 min to 36 min (both of those: 74 atoms, 4 k-points) on 16 vCPUs (AMD EPYC), summing to 2.0 h.", "r²SCAN+U single point, 93 runs: from 20 s (74 atoms, 12 k-points, light settings) to 15 min (74 atoms, 16 k-points, spin-polarised) on 16 vCPUs, summing to 2.6 h.", "r²SCAN+U relaxation, 9 runs (spin-polarised): from 31 s (74 atoms, 8 k-points, 2 steps) to 5.9 min (148 atoms, 9 k-points, 6 steps) on 16 vCPUs (AMD EPYC), summing to 31 min.", "r²SCAN+U single point with band energies, 2 runs (148 atoms, 24 k-points, spin-polarised): 6.9 min (bands at 26 k-points) and 7.8 min (bands at 33 k-points) on 16 vCPUs (AMD EPYC).", "Together these used 92 vCPU-hours."]}}